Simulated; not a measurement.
{"formula": "MgRuAl", "space_group": "I4mm", "property": "electric field gradients and quadrupole couplings", "method": {"name": "r²SCAN", "program": "dft", "known_error": "In our tests on 74 crystals, 83 quadrupole couplings of various elements lay typically 10% from the measured ones, and within 25% four times in five, though small ones can be far off."}, "notes": ["The gradients are for atoms at rest. Vzz is the tensor's principal value of largest size. A coupling is the size of eQVzz/h, for the isotope's tabulated quadrupole moment Q (Stone, IAEA, INDC(NDS)-0833, 2021)."], "caution": "Some of these results are doubtful; see the notes after them.", "values": {"sites": {"Mg": {"Vzz_1e21_V_per_m2": -0.39, "asymmetry": 0.0, "isotope": "25Mg", "quadrupole_coupling_size_MHz": 1.87, "highest_NQR_line_MHz": 0.561}, "Ru": {"Vzz_1e21_V_per_m2": 5.54, "asymmetry": 0.0, "isotope": "101Ru", "quadrupole_coupling_size_MHz": 61.7, "highest_NQR_line_MHz": 18.5}, "Al": {"Vzz_1e21_V_per_m2": 2.13, "asymmetry": 0.0, "Vzz_axis": "along c (towards a neighbouring Mg)", "isotope": "27Al", "quadrupole_coupling_size_MHz": 7.56, "highest_NQR_line_MHz": 2.27}}}, "structure": {"cell": {"a": 3.167, "c": 9.21}, "sites": [["Mg", "2a", 0, 0, 0], ["Ru", "2a", 0, 0, 0.3253], ["Al", "2a", 0, 0, 0.7044]], "relaxed_in": "r²SCAN", "starting_structure": "a calculated one from the Alexandria database"}, "ground_state": {"method": "r²SCAN", "program": "dft", "energy_above_hull_meV_per_atom": 106, "magnetic_order": "none"}, "notes_on_the_results": {"notes": ["By Löwdin's projections, Al's p orbital along the axis of Vzz holds 0.87 electrons, and the two across it 0.81 each on average. These counts move charge from anions to cations, so they compare only between sites with like neighbours, and to about 0.03 electron. In our tests an imbalance of under 0.2 electron followed the gradient poorly.", "At Mg and Ru, a coarser mesh of k-points may change the gradient by up to a quarter, or by 0.04 × 10²¹ V/m² where it is small."]}, "run_times": {"this_property": ["r²SCAN single point with electric field gradients (3 atoms, 23,328 k-points): 20 s on 16 vCPUs (Intel Xeon).", "r²SCAN single point with electric field gradients (3 atoms, 9,000 k-points): 23 s on 4 vCPUs (Intel Xeon).", "r²SCAN single point (3 atoms, 4,608 k-points): 18 s on 4 vCPUs (Intel Xeon).", "Together these used 8.1 vCPU-minutes."]}}